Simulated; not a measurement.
{"formula": "Ni2ZnGe", "space_group": "Fm-3m", "property": "Raman spectrum", "method": {"name": "harmonic modes at Γ, from force constants by perturbation theory in r²SCAN", "program": "The DFT code, with our own scripts for the modes and their symmetries", "known_error": "In our tests on 8 metals, half of 23 measured Raman lines were met within 2.1%, but three were 13 to 15% off."}, "notes": ["The lines' areas aren't calculated.", "The k-points can move a metal's low modes far: in our tests a denser mesh raised one by half in one metal, and made a large imaginary one real in another."], "caution": "Some of these results are doubtful; see the notes after them.", "structure": {"cell": {"a": 5.736}, "sites": [["Ni", "8c", 0.25, 0.25, 0.25], ["Zn", "4a", 0, 0, 0], ["Ge", "4b", 0.5, 0.5, 0.5]], "relaxed_in": "r²SCAN", "starting_structure": "a calculated one from the Materials Project"}, "values": {"lines_allowed_by_symmetry": 1, "strongest_line_cm-1": 148, "strongest_line_percent_of_area": null, "strongest_line_efficiency_1e-9_per_cm_per_sr": null, "total_efficiency_1e-9_per_cm_per_sr": null, "lines": [{"frequency_cm-1": 148, "symmetry": "T2g", "kinetic_energy_and_motion": "Ni 100%"}], "optical_modes_by_where_symmetry_allows_them": {"Raman": "T2g", "infrared": "2T1u"}}, "ground_state": {"method": "r²SCAN", "program": "dft", "energy_above_hull_meV_per_atom": 49, "magnetic_order": "none"}, "notes_on_the_results": {"notes": ["In r²SCAN the crystal has no gap, so any laser would be in resonance.", "A separate calculation of its harmonic spectrum, by frozen waves, found no imaginary mode at its own wavevectors."]}, "run_times": {"this_property": ["r²SCAN DFPT Γ-point phonons with their ground state (4 atoms, 16×16×16 k-mesh): 2.4 min on 16 vCPUs (AMD EPYC)."]}}